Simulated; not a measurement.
{"formula": "FeSb2O6", "space_group": "P4_2/mnm", "property": "band gap", "method": {"name": "HSE06, without phonons or spin–orbit coupling", "program": "dft", "known_error": "In our tests on 44 magnetic insulators of 3d metals, HSE06 missed the measured gap, mostly an edge of absorption, by 0.7 eV on average, and was usually too wide."}, "notes": ["Whether the gap is direct is judged in the zone of the magnetic cell, which is twice as large as the crystal's primitive cell and folds its bands.", "HSE06 can hold up moments and open a false gap in a compound that is really a metal, as many with one d electron or a mixed valence are.", "HSE06 with spin–orbit coupling isn't set up here for magnets.", "Spin–orbit coupling, which is left out, may change this gap.", "The remaining notes are on the crystal's structure and ground state.", "r²SCAN+U can choose the wrong magnetic order, or give one to a crystal that really has none."], "caution": "The crystal's structure or ground state is in some doubt; see the notes after the results.", "values": {"band_gap_eV": 0.33, "gap_type": "direct", "least_direct_gap_eV": 0.33, "band_gap_with_spin_orbit_eV": null, "sizes_of_the_largest_moments_within_atomic_spheres_μB": {"Fe": 3.48}}, "structure": {"cell": {"a": 4.688, "c": 9.388}, "sites": [["Fe", "2a", 0, 0, 0], ["Sb", "4e", 0, 0, 0.3322], ["O", "4f", 0.312, 0.312, 0], ["O", "8j", 0.2999, 0.2999, 0.3254]], "relaxed_in": "r²SCAN+U (U = 2.5 eV on Fe)", "starting_structure": "a calculated one from the Materials Project"}, "ground_state": {"method": "r²SCAN+U", "program": "dft", "energy_above_hull_meV_per_atom": 0, "band_gap_eV": 0.0, "band_gap_with_spin_orbit_eV": 0.0, "magnetic_order": "antiferromagnetic", "kind_of_order_is_decided_in_this_method": false}, "notes_on_the_results": {"notes": ["The remaining notes are on the crystal's structure and ground state.", "The magnetic order is undecided, since the lowest states are too close to rank with confidence.", "The crystal comes out as a metal with its U, which suits insulators: a U favours moments, and an order of charges or orbitals that would open a gap can be missed."]}, "run_times": {"this_property": ["HSE06 single point with band energies, 3 runs (36 atoms, 32 k-points, spin-polarised): from 5.8 min (bands at 2 k-points) to 11 min (bands at 4 k-points) on 32 vCPUs, summing to 24 min.", "PBEsol+U single point, 2 runs (36 atoms, 12 k-points, spin-polarised): 25 to 31 s each on 4 vCPUs (AMD EPYC).", "PBEsol+U search for the lowest filling of the orbitals (36 atoms, 12 k-points, spin-polarised, light settings): 81 s on 4 vCPUs (AMD EPYC).", "Together these used 13 vCPU-hours."]}}